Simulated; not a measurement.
{"formula": "CsKO", "space_group": "R3m", "property": "electric field gradients and quadrupole couplings", "method": {"name": "r²SCAN+rVV10", "program": "dft", "known_error": "In our tests on 74 crystals, 83 quadrupole couplings of various elements lay typically 10% from the measured ones, and within 25% four times in five, though small ones can be far off."}, "notes": ["The gradients are for atoms at rest. Vzz is the tensor's principal value of largest size. A coupling is the size of eQVzz/h, for the isotope's tabulated quadrupole moment Q (Stone, IAEA, INDC(NDS)-0833, 2021).", "The remaining notes are on the crystal's structure and ground state.", "The gap in r²SCAN+rVV10 is typically 20 to 30% too narrow, by our tests."], "caution": "The crystal's structure or ground state is in some doubt; see the notes after the results.", "structure": {"cell": {"a": 4.223, "c": 15.667}, "sites": [["Cs", "3a", 0, 0, 0], ["K", "3a", 0, 0, 0.4918], ["O", "3a", 0, 0, 0.7614]], "relaxed_in": "r²SCAN+rVV10", "starting_structure": "a calculated one from the Open Quantum Materials Database"}, "values": {"sites": {"Cs": {"Vzz_1e21_V_per_m2": -1.0, "asymmetry": 0.0, "isotope": "133Cs", "quadrupole_coupling_size_MHz": 0.083, "highest_NQR_line_MHz": 0.018}, "K": {"Vzz_1e21_V_per_m2": 5.16, "asymmetry": 0.0, "Vzz_axis": "along c", "isotope": "39K", "quadrupole_coupling_size_MHz": 7.53, "highest_NQR_line_MHz": 3.77}, "O": {"Vzz_1e21_V_per_m2": 2.09, "asymmetry": 0.0, "isotope": "17O", "quadrupole_coupling_size_MHz": 1.29, "highest_NQR_line_MHz": 0.388}}}, "ground_state": {"method": "r²SCAN+rVV10", "program": "dft", "energy_above_hull_meV_per_atom": 46, "magnetic_order": "none"}, "notes_on_the_results": {"notes": ["The remaining notes are on the crystal's structure and ground state.", "The crystal's strongest bonds, judged by their lengths, formed layers before its relaxation, and now form a three-dimensional network.", "An estimate puts this formula's other structure higher. It rests on a stored DFT result in the DFT code's r²SCAN, shifted by a fit to the scale of the DFT code's r²SCAN+rVV10. Only the shift depends on a structure that a learned potential relaxed."]}, "run_times": {"this_property": ["r²SCAN+rVV10 single point with electric field gradients (3 atoms, 675 k-points): 14 s on 4 vCPUs (Intel Xeon)."]}}